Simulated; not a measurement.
{"formula": "Ti3RuS6", "space_group": "R-3", "property": "orbital make-up of the electronic states", "method": {"name": "r²SCAN, with Löwdin's projections of the states", "program": "our DFT code", "known_error": "In our tests on 61 crystals, our DFT code and VASP agreed within 0.05 eV on a centre and 1 point on a share nine times in ten, but another choice of orbitals often changes a share by 10 to 60% of itself, and typically moves a centre by 0.1 eV, or by 0.3 for an early metal's d and 0.7 for a metal's p."}, "notes": ["Our DFT code projects the states on free atoms' orbitals, made orthogonal by Löwdin's method, and our own script averages over energy, so counts and shares are approximate.", "A shell's centre is the mean energy of the middle 80% of its filled states, over all its element's atoms, and its marks are the means around their 10% and 90% points. Its count includes its share of the bonds, so a formally empty shell has one too.", "Energies are from the Fermi level, and states are counted down to −12 eV, or −17 for Ti 3d and S 3p. A shell may have gaps between its marks, so its centre is a mean and needn't be a level. Weight in a distant band can pull a mark far out, and the centre too.", "Densities of states are of both spins, and are converged to about 5%, except beside narrow peaks and in dips. Those at the Fermi level are averaged over about 0.1 eV, so beside a steep edge they take in its tail.", "The rest of the states lies in shells that aren't named, such as most elements' outer s, or in no orbital, as between the atoms. Most metals' empty p shells aren't projected on, so their neighbours' counts and shares take in part of that weight."], "values": {"filled_shells": {"Ti 3d": {"electrons_per_atom": 2.8, "centre_eV": -3.27, "lower_mark_eV": null, "upper_mark_eV": -0.3}, "Ru 4d": {"electrons_per_atom": 7.0, "centre_eV": -2.77, "lower_mark_eV": -5.8, "upper_mark_eV": -0.8}, "S 3p": {"electrons_per_atom": 4.5, "centre_eV": -4.23, "lower_mark_eV": -6.2, "upper_mark_eV": -2.1}}, "states_at_the_fermi_level_per_eV_per_atom": 0.52, "mean_states_per_eV_per_atom_in_ranges_from_the_fermi_level": {"−1.5 to 0 eV": 0.47, "−0.3 to 0 eV": 0.45, "0 to 0.3 eV": 0.51, "0 to 1.5 eV": 0.71}, "shares_at_the_fermi_level_percent": {"Ti 3d": 68, "Ru 4d": 15, "S 3p": 12, "the rest": 6}, "states_at_the_fermi_level_per_eV_per_atom_of_its_element": {"Ti 3d": 1.18, "Ru 4d": 0.77, "S 3p": 0.1}}, "structure": {"cell": {"a": 5.887, "c": 17.064}, "sites": [["Ti", "3a", 0, 0, 0], ["Ti", "6c", 0, 0, 0.3296], ["Ru", "3b", 0, 0, 0.5], ["S", "18f", 0.0024, 0.3388, 0.2485]], "relaxed_in": "r²SCAN", "starting_structure": "a calculated one from the Alexandria database"}, "ground_state": {"method": "r²SCAN", "program": "our DFT code", "energy_above_hull_meV_per_atom": 0, "magnetic_order": "none"}, "notes_on_the_results": {"notes": ["Part of Ti 3d lies far down, among the s bands, which pull its lower mark down to −8.3 eV, so that isn't given as a value.", "Within 1.5 eV of the Fermi level the density of states, per eV and atom and averaged over about 0.1 eV, is highest (1.24) at the upper end of that range. Within 1.5 eV of the Fermi level it is lowest (0.059) at −0.55 eV."]}, "run_times": {"this_property": ["Our DFT code, r²SCAN single point with density of states (10 atoms, 7×7×7 k-mesh, 14×14×14 k-mesh for the density of states): 23 s on 16 vCPUs (AMD EPYC)."]}}